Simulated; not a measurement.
{"formula": "WMo3Te4Se4", "space_group": "P3m1", "property": "refractive index and optical absorption", "method": {"name": "r²SCAN+rVV10 by independent particles, moved to HSE06's gap, without excitons, local fields, phonons or spin–orbit coupling", "program": "dft", "known_error": "In our tests on 54 crystals with direct gaps over 1.2 eV, it missed the refractive index measured below the gap by 3% on average, while Abbe numbers were about a quarter too high, and absorption near the edge was often only half the measured."}, "notes": ["Local fields would lower the index and the absorption most for light polarised perpendicular to its layers. In our tests on four layered semiconductors, that index less the one within the layers was 0.2 to 0.6 too high, so a large birefringence may be half the real one, and a small one many times too small or of the wrong sign. If p, d or f levels of W and Te form a band edge, spin–orbit coupling mixes them, which can brighten a weak or forbidden transition, though not one that parity forbids, and can shrink the spread between polarisations.", "The remaining notes are on the crystal's structure and ground state.", "Without spin–orbit coupling, a narrow gap in r²SCAN+rVV10 of a compound of Sb, Te, Hg or Tl can be too wide as well as too narrow."], "caution": "Some of these results are doubtful; see the notes after them.", "values": {"refractive_index_at_long_wavelengths": 3.8, "electronic_permittivity": 14.4, "refractive_index_at_589_nm": 4.57, "refractive_index_at_589_nm_by_polarisation": {"across c": 4.94, "along c": 3.8}, "birefringence_at_long_wavelengths": 0.802, "birefringence_at_589_nm": 1.142, "abbe_number": null, "onset_of_direct_absorption_at_1_per_μm_eV": 1.52, "onset_above_band_gap_eV": 0.76, "onset_of_direct_absorption_at_10_per_μm_eV": 1.64, "direct_absorption_at_589_nm_per_μm": 28, "efficiency_of_an_ideal_solar_cell_0.5_μm_thick_by_direct_absorption_percent": 13.2}, "structure": {"cell": {"a": 3.415, "c": 27.369}, "sites": [["W", "1a", 0, 0, 0], ["Mo", "1a", 0, 0, 0.4856], ["Mo", "1b", "1/3", "2/3", 0.2362], ["Mo", "1b", "1/3", "2/3", 0.7497], ["Te", "1a", 0, 0, 0.6823], ["Te", "1a", 0, 0, 0.817], ["Te", "1b", "1/3", "2/3", 0.4182], ["Te", "1b", "1/3", "2/3", 0.5529], ["Se", "1a", 0, 0, 0.1769], ["Se", "1a", 0, 0, 0.2955], ["Se", "1b", "1/3", "2/3", 0.0594], ["Se", "1b", "1/3", "2/3", 0.9406]], "relaxed_in": "r²SCAN+rVV10", "starting_structure": "a calculated one from the Alexandria database"}, "ground_state": {"method": "r²SCAN+rVV10", "program": "dft", "energy_above_hull_meV_per_atom": 33, "magnetic_order": "none"}, "notes_on_the_results": {"notes": ["Every transition is moved up by 0.25 eV, which makes the least direct gap 0.76 eV, as in HSE06. That is also its band gap.", "The transition across r²SCAN+rVV10's least direct gap, at K, is forbidden or nearly so: its Kane energy 2|p|²/m is under 0.01 eV. The first transition at that point whose mean Kane energy is 1 eV or more lies 0.80 eV higher.", "Direct absorption that is under 1 per μm, but can still matter in a thick piece, begins at the least direct gap of 0.76 eV.", "Some polarisation reaches 1 per μm at 1.51 eV, and at 1.67 eV all of them do, a spread of 0.16 eV. By axis, it is first reached at 1.51 eV across c and 1.67 eV along c.", "Up to 8 eV, the mean ε₂, smoothed, has peaks of 12 at 2.2 eV, 15 at 3.1 eV and 16 at 4.8 eV.", "Light of 589 nm lies above the direct gap, so the index there is the real part of a complex one, which we haven't tested and which can change fast with the wavelength. The mean index doesn't rise from 656 nm to 486, where it is 4.69 and 4.46, so it has no Abbe number.", "Sunlight (AM1.5G) offers 57.0 mA/cm² above the band gap of 0.76 eV, of which a film 500 nm thick on a mirror, with no reflection at its front, absorbs 30.9. With only the radiative loss of a perfect absorber with that gap, a film's efficiency would be 13.2%.", "Spin–orbit coupling, which is left out, narrows the least direct gap by 0.14 eV, and may move the onsets by as much.", "The onsets share the error of HSE06's gap. In our tests on 27 semiconductors to which it gave under 1 eV, HSE06 missed the measured gap by 0.2 eV on average."]}, "run_times": {"this_property": ["HSE06 single point with band energies (12 atoms, 64 k-points, bands at 5 k-points): 88 s on 16 vCPUs (AMD EPYC).", "HSE06 single point (12 atoms, 64 k-points): 73 s on 16 vCPUs (AMD EPYC).", "r²SCAN+rVV10 single point with independent-particle optics, 2 runs (12 atoms, 144 k-points): 87 s (1 k-point for the optics, 38 empty bands) and 11 min (72 empty bands) on 4 vCPUs (AMD EPYC).", "Together these used 94 vCPU-minutes."]}}